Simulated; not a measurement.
{"formula": "MgCrO4", "space_group": "Cmcm", "property": "doping limits", "method": {"name": "r²SCAN supercells of the charged native defects, at one k-point, corrected for their size, and set against HSE06's band edges", "program": "VASP 6.6.1, with our DFT code for the band edges and the permittivity, and pydefect 0.10.1 for the correction", "known_error": "Where two crystals' limits differed by 0.75 eV or more, the one with the lower value had reached the higher measured carrier density in 26 of 26 p-type pairs, mostly against three oxides, and 36 of 47 n-type ones, and in wide gaps the limits can be too hopeful by 0.7 eV or more."}, "notes": ["The limits are from vacancies of Mg, Cr and O; the vacancy of a whole CrO₄ ion; interstitial Mg, Cr and O; the antisites O on Mg, O on Cr, Mg on O, Cr on O, Cr on Mg and Mg on Cr. Net charges are in brackets, with any spin. With its electrons paired, each is taken at its usual charges, or, if it has none, at growing charges of both signs, up to one that is too great for it, and beyond 4 only as far as its ions' full charges lead. Unpaired electrons are tried where one of those states has a level for them. A listed state needn't be the defect's stable one anywhere in the gap, and at a high charge may include carriers that the host traps beside it. No molecular ion was calculated as an interstitial. The supercell has 96 atoms, and its images lie 11.0 Å apart. There, at one mean-value k-point, away from Γ, VASP relaxed 107 defect structures with PBEsol, and then, with r²SCAN, each defect's best at each charge that it held. A relaxation stops, often at its first step in the second functional, once it is predicted to gain under 4 meV more in the first or 8 meV in the second, and that gain is counted. One that runs out of steps may have up to 50 meV left. The size correction (after Kumagai and Oba) uses a static permittivity of 5.9 to 9.6 by axis.", "A limit is the Fermi level at which the first of these native defects costs nothing, and says nothing of whether a dopant dissolves or is shallow.", "Aligned by the mean electrostatic potential, HSE06's valence-band top lies 0.67 eV below r²SCAN's, and its conduction-band bottom 0.46 eV above r²SCAN's, whose gap is 2.65 eV with the supercell's settings. HSE06 can make a gap this wide too narrow, and both limits too hopeful. In our tests the limits were up to 0.7 eV too hopeful in main-group oxides and nitrides, and the gaps fell shortest in salts, while those of titanates and a tantalate were about right. The chemical potentials are bounded by the crystal's competing phases, calculated in our DFT code with r²SCAN at 0 K, and by O₂ at 1000 K and 1 bar, with free energies from CODATA and the NIST-JANAF tables. Any lower form of its own formula is ignored.", "The remaining notes are on the crystal's structure and ground state.", "In a chromate or an alkali metal's vanadate, the gap in r²SCAN can be too wide, as four were by 15 to 23% in our tests."], "caution": "Some of these results are doubtful; see the notes after them.", "values": {"host_band_gap_eV": 3.78, "p_type_limit_above_valence_band_eV": null, "n_type_limit_below_conduction_band_eV": -0.18, "growth_for_these_limits": "the one that needs the least gas", "are_only_lower_bounds": true}, "structure": {"cell": {"a": 5.485, "b": 8.314, "c": 6.345}, "sites": [["Mg", "4a", 0, 0, 0], ["Cr", "4c", 0, 0.3587, 0.25], ["O", "8f", 0, 0.2467, 0.0438], ["O", "8g", 0.2479, 0.973, 0.25]], "relaxed_in": "r²SCAN", "starting_structure": "a calculated one from the Materials Project"}, "ground_state": {"method": "r²SCAN", "program": "our DFT code", "energy_above_hull_meV_per_atom": 0, "magnetic_order": "none"}, "notes_on_the_results": {"notes": ["p-type limit: not settled, since a calculation gave no energy for Cr on Mg (2+), which might pin first. The structures that did settle put it at 1.69 eV or more, counted from the valence-band top into the gap. With the Fermi level at that value, interstitial Mg (2+) costs nothing. This is with chemical potentials, counted from the elements at 0 K, of −4.97 eV for Mg, −4.79 eV for Cr and −0.98 eV for O, in equilibrium with solid MgO from the Materials Project and solid MgCr₂O₄ from the Materials Project. By these energies the crystal can't form from O₂ at 1000 K and 1 bar (−1.10 eV for O), so the growth that needs the least of that gas is taken, whether or not it is the best. For p-type doping it is usually the worst.", "In that growth, with the Fermi level at the valence-band top, the formation energies, in the order in which the donors would pin it, are −3.38 eV for interstitial Mg (2+), −1.44 eV for interstitial Mg (+, spin 1/2), −2.06 eV for the CrO₄ vacancy (2+), −3.05 eV for Mg on O (3+, spin 1/2), −3.00 eV for interstitial Cr (3+, spin 3/2), −3.62 eV for Mg on O (4+), −1.63 eV for the O vacancy (2+), −2.23 eV for interstitial Cr (4+, spin 1), −1.65 eV for Cr on Mg (3+, spin 1/2), −1.62 eV for Cr on O (3+, spin 1/2), −1.63 eV for Cr on O (5+, spin 3/2), −0.41 eV for Cr on Mg (4+), −0.55 eV for Cr on O (6+, spin 1), −0.02 eV for Mg on O (2+), 0.08 eV for the O vacancy (+, spin 1/2), 0.40 eV for Cr on O (4+, spin 1), 1.09 eV for Cr on O (7+, spin 1/2), 0.78 eV for Cr on O (2+, spin 2), 2.02 eV for Mg on O (+, spin 1/2), 5.95 eV for O on Mg (+, spin 1/2) and 8.84 eV for O on Cr (+, spin 1/2). Where a defect costs more at a greater charge, by these energies it never takes that charge with the Fermi level in the gap. Interstitial Mg (2+) has 5 O at 1.96 to 2.38 Å.", "n-type limit: −0.18 eV, counted from the conduction-band bottom into the gap, and so inside the band. Only with the Fermi level there would the Mg vacancy (2−) cost nothing. In a gap this wide, the error in that edge leaves it open whether n-type doping is hindered. This is in the same growth.", "In that growth, with the Fermi level at the conduction-band bottom, the formation energies, in the order in which the acceptors would pin it, are 0.36 eV for the Mg vacancy (2−), 3.06 eV for O on Mg (2−), 3.51 eV for interstitial O (2−), 7.32 eV for Mg on Cr (4−), 7.39 eV for O on Mg (4−), 10.04 eV for the Cr vacancy (4−), 2.71 eV for the Mg vacancy (−, spin 1/2), 2.96 eV for interstitial O (−, spin 1/2), 4.25 eV for O on Mg (−, spin 1/2), 8.54 eV for O on Cr (2−), 6.63 eV for the Cr vacancy (−, spin 1/2) and 7.85 eV for O on Cr (−, spin 1/2). Where a defect costs more at a greater charge, by these energies it never takes that charge with the Fermi level in the gap. Around the Mg vacancy (2−), its 6 nearest O (at first 2.07 to 2.10 Å away) move about 0.15 Å outwards.", "Interstitial Cr (6+), interstitial Cr (5+), O on Mg (2+), O on Cr (2+) and Cr on O (8+) are left out, since each doesn't hold that charge here, and takes electrons from the valence band or from distant atoms. Cr on O (+), the Cr vacancy (6−), the Cr vacancy (2−), the Cr vacancy (3−), O on Mg (3−), O on Cr (4−), O on Cr (3−), Mg on O (2−), Mg on O (−), Mg on Cr (3−), Cr on O (2−) and Cr on O (−) are left out, since each doesn't hold that charge here, and gives electrons to the conduction band or to distant atoms. The Cr vacancy (5−) is left out, since it gave no energy, so a limit may in truth lie deeper in the gap. Whether a defect holds a charge was tested only in PBEsol or r²SCAN, so a state that is left out might be held with the Fermi level between r²SCAN's band edge and HSE06's. The n-type limit lies beyond r²SCAN's own band edge, so such a state could pin the Fermi level sooner. One of the runs for each of Cr on O (4+, spin 1), Cr on O (8+), Cr on O (5+, spin 3/2) and Cr on O (2−) gave no usable energy, so a cheaper form may have been missed. A hole or an electron in a wide orbital that is made of a band's own states is taken to move with that band's edge from r²SCAN to HSE06. The formation energies above include that change, which is 0.93 eV for the Cr vacancy (4−) and 0.46 eV for the Cr vacancy (−, spin 1/2).", "A self-trapped electron in the perfect crystal, which isn't counted here, costs nothing with the Fermi level 0.43 eV below the conduction-band bottom, so by this method it pins the Fermi level there first."]}, "run_times": {"this_property": ["Our DFT code, r²SCAN single point (12 atoms, 60 k-points): 5 s on 4 vCPUs (AMD EPYC).", "Our DFT code, HSE06 single point with band energies (12 atoms, 84 k-points, bands at 1 k-point): 33 s on 16 vCPUs (AMD EPYC).", "Our DFT code, r²SCAN single point with band energies (12 atoms, 180 k-points, bands at 4 k-points): 7 s on 4 vCPUs (AMD EPYC).", "Our DFT code, r²SCAN DFPT Γ-point phonons, permittivity and Born charges with their ground state (12 atoms, 128 k-points, further k-points of its own for the field's response): 27 s on 16 vCPUs (AMD EPYC).", "pydefect, finite-size charge corrections, 145 runs: 2 to 6 s each on 4 vCPUs, summing to 5.7 min.", "Its runs, timed or not, include those on the perfect crystal, and any on an element, but not those behind its hull of competing phases."]}}